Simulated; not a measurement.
{"formula": "SnAsN", "space_group": "P2_1/c", "property": "plasma frequency and Fermi velocity", "method": {"name": "r²SCAN+rVV10", "program": "The DFT code and BoltzTraP2 26.3.1", "known_error": "In our tests on 28 metals, its plasma frequencies missed the measured ones by 13% in the median and were mostly too high, most of all in the magnets Fe and FeSn, at 1.7 and 2.6 times the measured."}, "notes": ["BoltzTraP2 interpolated the bands from 10846 irreducible k-points. The sums over the Fermi surface are at 300 K, without spin–orbit coupling. The plasma frequency is Drude's, unscreened. All electrons are taken to have one mean free path λ, which isn't calculated. Correlations that make electrons heavier are left out."], "caution": "Some of these results are doubtful; see the notes after them.", "structure": {"cell": {"a": 9.722, "b": 3.973, "c": 7.932, "beta": 100.54}, "sites": [["Sn", "4e", 0.1193, 0.2502, 0.4016], ["As", "4e", 0.1688, 0.7493, 0.163], ["N", "4e", 0.4785, 0.0966, 0.4533]], "relaxed_in": "r²SCAN+rVV10", "starting_structure": "a calculated one from the Alexandria database"}, "values": {"plasma_frequency_eV": 5.8, "rms_fermi_velocity_1e5_m_per_s": 14.3, "resistivity_times_mean_free_path_1e-16_ohm_m2": 21.5, "lowest_plasma_frequency_eV": null, "highest_plasma_frequency_eV": 7.22, "resistivity_times_mean_free_path_along_best_axis_1e-16_ohm_m2": 13.9, "resistivity_times_mean_free_path_along_worst_axis_1e-16_ohm_m2": null}, "ground_state": {"method": "r²SCAN+rVV10", "program": "dft", "energy_above_hull_meV_per_atom": 105, "magnetic_order": "none"}, "notes_on_the_results": {"notes": ["The plasma frequency is 7.22 eV along c, 6.98 along b and 0.28 normal to the bc plane, with a root mean square of 5.80. On their own k-mesh, these sums have 0.16 states per eV and atom at the Fermi level.", "The resistivity times λ is 13.9 × 10⁻¹⁶ Ω m² along c, 14.8 along b and 8100 normal to the bc plane, with a harmonic mean of 21.5. A product of over 999 isn't given as a value, since it is only rough, and the k-mesh's noise can make it far too low.", "The figures for the poorest direction aren't settled, since a plasma frequency differs by 0.14 eV between the two densest k-meshes that were used."]}, "run_times": {"this_property": ["r²SCAN+rVV10 single point with band energies, 15 runs (12 atoms, 140 k-points): from 12 s (bands at 72 k-points) to 1.7 min (bands at 2,711 k-points) on 16 vCPUs (AMD EPYC), summing to 11 min.", "BoltzTraP2, band interpolation and Boltzmann transport, 4 runs (12 atoms, 4 bands): from 5 s (72 irreducible k-points) to 10 s (1,380 irreducible k-points) on 4 vCPUs (Intel Xeon), summing to 26 s.", "BoltzTraP2, band interpolation and Boltzmann transport, 2 runs (12 atoms, 4 bands): 41 s (3,876 irreducible k-points) and 5.2 min (10,846 irreducible k-points) on 32 vCPUs (AMD EPYC).", "Together these used 6.1 vCPU-hours."]}}